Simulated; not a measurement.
{"material": "amorphous La₂O₃", "defect": "Sr in place of La", "method": "These results are calculated by density functional theory, in the hybrid HSE06 unless a key names another functional. The film is modelled by 6 periodic cells, with no surface, which were chosen from 9 for a low energy and a wide gap. First the learned potential PET-MAD-S 1.6 quenched them from the melt at about 400 K/ps, with springs to keep hot anions from pairing. r²SCAN then aged each by keeping whichever of over 100 local disturbances lowered it, and r²SCAN+rVV10 relaxed it to zero stress. Plain r²SCAN then relaxed its atoms once more. Each site is a random La atom of a cell. The film only relaxes about the defect, and isn't melted or annealed with it, so an impurity that was there during growth may be bonded otherwise. Our plane-wave PAW DFT code relaxed each charge at fixed volume and spin, first in r²SCAN (500 eV) from distorted starts and from the neighbouring charges' structures, and then in HSE06 (450 eV) from the best of those, at Γ. Spin–orbit coupling and zero-point motion are left out. Charged cells have Kumagai and Oba's correction, and vertical levels that of Gake et al., both in our own code, with the film's dielectric constants from perturbation theory in r²SCAN, at Γ in one to three of its cells.", "known_error": "In our tests, mostly on vacancies, H and main-group guests in oxides and nitrides, a site's thermodynamic level in HSE06 moved by 0.05 eV in VASP at the same structures (root mean square), by 0.2 in a cell four times as large, and by 0.2 with 60% more starts, which moved a mean of six sites by 0.1. Most hardly moved, and a few by 1 eV or more. Those starts moved HSE06's vertical levels by 0.4 eV, and formation energies in both HSE06 and r²SCAN by 0.2, apart from two sites in Si₃N₄. Where we compared them, HSE06's gaps of such cells lay from about 1.5 eV under measured ones (SiO₂ and AlN) to about 1 over (Nb₂O₅), so whether a level near an edge is in a real film's gap isn't settled.", "check_against_measurements": "In HSE06, eleven vertical levels in amorphous oxides were 0.9 eV from measured absorption, photoemission and detrapping energies (root mean square), which misses our bar of 0.6, though an absorption also has the attraction that these leave out. The error in a change was 1.2 eV, against 2.1 for predicting none. HSE06's thermodynamic levels in two silicate glasses failed against redox potentials in melts: under 80% of pairs were in order, and changes were worse than predicting none. A melt compensates each charge and these cells don't, and the errors follow the defect's charge, by about 1 eV for each unit.", "definitions": "A level is the Fermi level at which two relaxed charges are equal in energy, whatever barrier lies between them. A vertical level keeps the atoms of its first charge, and has no attraction between electron and hole. Each method's edges are its own highest filled and lowest empty levels of the same cell with nothing added. They can be tail states, and they and the film's own traps can lie on the miscoordinated atoms that a fast quench leaves. U is the level at which a charge gains an electron less that at which it loses one. It is given only at sites where every carrier is on or beside the defect, and the spin on the Sr changes in both steps with no bond between anions made or broken, so its mean needn't be the difference of the mean levels. A carrier counts as spread if under about half of it lies in a sphere of 15 atoms' volume. So small a cell can't hold a shallow, hydrogen-like state. A state with no unpaired electron is spin-restricted. Each method has its own state of each charge, which is the lowest that it found, except that one with a spread carrier has to be 0.7 eV lower to count, and one with a carrier trapped elsewhere 0.5 eV. Charges that weren't tried can be lower, as the film itself can trap further carriers. A bond is any contact within 0.45 Å of the covalent radii's sum that no third atom bridges at over 80°. Formation energies have the Fermi level at the method's own valence edge, and exchange atoms with fcc Sr and double hcp La. They leave out what the glass itself gained, where undoing the defect shows a gain. If the Sr held all the change, its formal valence would be the charge plus 3. An atom's spin or share is that in its Voronoi cell.", "charges_tried": ["0", "−1"], "site": "1 of 6", "place_angstrom": [4.23, 10.18, 3.52], "bonds_of_the_La_that_was_there_in_r2scan": "O at 2.31, O at 2.36, O at 2.41, O at 2.43, O at 2.54, O at 2.66, O at 2.79 Å", "the_host_cells_atoms_by_number_of_bonds_in_r2scan": {"La": {"5": 2, "6": 22, "7": 17, "8": 1}, "O": {"3": 2, "4": 44, "5": 15, "6": 2}}, "structure_before_relaxing_made_from_the_r2scan_host": {"lattice_angstrom": [[12.027, 0.23, 0.23], [0.225, 12.414, -0.317], [0.245, -0.328, 12.133]], "positions_angstrom": {"La1": [8.21, 11.82, 6.51], "La2": [6.06, 0.1, 10.28], "La3": [2.31, 11.12, 9.7], "La4": [5.82, 3.58, 11.82], "La5": [10.24, 11.91, 10.28], "La6": [8.06, 4.83, 2.61], "La7": [2.68, 5.59, 10.48], "La8": [1.64, 2.22, 10.28], "La9": [10.46, 7.85, 5.32], "La10": [8.44, 8.94, 8.68], "La11": [3.69, 0.41, 1.14], "La12": [8.68, 6.9, 11.78], "La13": [6.08, 7.59, 5.55], "La14": [1.89, 1.33, 4.78], "La15": [4.69, 2.47, 7.89], "La16": [1.86, 6.72, 3.96], "La17": [10.92, 2.04, 8.06], "La18": [7.89, 3.05, 5.91], "La19": [10.48, 9.98, 0.78], "La20": [12.02, 8.44, 9.94], "La21": [5.65, 0.74, 4.33], "La22": [10.21, 0.74, 4.25], "La23": [6.44, 10.21, 0.36], "La24": [6.69, 5.4, 8.74], "La25": [4.8, 11.11, 6.89], "La26": [12.77, 10.44, 3.64], "La27": [10.15, 3.08, 11.61], "La28": [5.02, 7.0, 1.94], "La29": [11.16, 4.2, 4.68], "La30": [8.05, 9.98, 3.64], "La31": [2.45, 8.18, 7.1], "La32": [12.13, 0.87, 1.32], "La33": [2.09, 3.74, 1.67], "La34": [11.43, 6.48, 1.63], "La35": [10.75, 5.68, 8.29], "La36": [7.64, 1.15, 1.41], "La37": [1.79, 4.49, 6.97], "La38": [4.96, 8.41, 9.93], "La39": [-0.36, 10.62, 6.63], "La40": [4.68, 4.27, 4.52], "La41": [2.13, 8.89, 0.52], "O42": [6.67, 15.31, 3.55], "O43": [10.18, 0.83, 12.66], "O44": [6.18, 3.08, 9.66], "O45": [8.02, 11.68, 11.45], "O46": [12.71, 5.19, 3.24], "O47": [3.74, 9.72, 8.36], "O48": [10.08, 10.51, 5.04], "O49": [8.19, 8.41, 5.53], "O50": [3.61, -0.27, 5.23], "O51": [4.93, 5.98, 10.16], "O52": [11.24, 11.61, 2.31], "O53": [4.13, 9.05, 5.65], "O54": [0.99, 9.72, 8.24], "O55": [7.79, 3.27, 0.75], "O56": [0.81, 8.76, 5.38], "O57": [8.37, 9.17, 1.33], "O58": [9.26, 3.05, 3.93], "O59": [9.66, 4.15, 6.99], "O60": [2.84, 3.67, 8.86], "O61": [6.36, 1.2, 6.61], "O62": [0.34, 0.31, 9.21], "O63": [3.15, 6.08, 5.79], "O64": [12.26, -0.14, 5.5], "O65": [0.18, 1.83, 3.12], "O66": [6.65, 5.93, 0.74], "O67": [6.82, 10.91, 8.23], "O68": [5.76, 1.3, 12.34], "O69": [12.46, 2.97, 6.36], "O70": [11.65, 3.73, 9.54], "O71": [9.92, 6.11, 3.69], "O72": [10.47, 8.05, 7.76], "O73": [12.19, 3.25, 0.33], "O74": [6.25, 5.93, 3.83], "O75": [5.4, -0.7, 2.39], "O76": [9.75, 11.13, 8.1], "O77": [3.37, 2.08, 2.91], "O78": [2.57, 8.07, 10.4], "O79": [2.37, 11.26, 1.96], "O80": [3.37, 2.91, 5.96], "O81": [1.17, 6.3, 8.57], "O82": [11.95, 6.03, 6.03], "O83": [6.0, 8.74, 3.21], "O84": [3.52, 5.35, 2.78], "O85": [7.18, 8.46, 10.69], "O86": [1.92, 6.2, 12.65], "O87": [3.96, 0.41, 8.9], "O88": [8.23, 12.45, 3.33], "O89": [9.57, 5.42, 0.74], "O90": [2.79, 8.46, 2.81], "O91": [9.47, 1.61, 9.86], "O92": [2.41, 12.83, 11.41], "O93": [6.44, 10.93, 5.06], "O94": [6.06, 4.38, 6.74], "O95": [6.32, 7.57, 7.95], "O96": [8.83, 6.16, 9.56], "O97": [11.71, 8.67, 2.54], "O98": [3.4, 3.55, 11.76], "O99": [4.47, 8.76, 0.38], "O100": [9.95, 9.49, 10.46], "O101": [0.57, 10.22, 11.31], "O102": [11.13, 7.52, 11.95], "O103": [4.73, -1.43, 11.38], "O104": [9.4, 1.2, 6.42], "Sr105": [4.23, 10.18, 3.52]}}, "gap_in_hse06_ev": 4.92, "gap_in_r2scan_ev": 3.86, "levels": [{"charges": "0/−1", "above_valence_edge_in_hse06_ev": 0.58, "below_conduction_edge_in_hse06_ev": 4.34, "above_valence_edge_in_r2scan_ev": -0.05, "notes_on_hse06": ["Here the spin changes on the atoms beside the Sr, and hardly on the Sr itself."]}], "vertical_levels": [{"from_charge": "0", "to_charge": "−1", "above_valence_edge_in_hse06_ev": 2.28, "below_conduction_edge_in_hse06_ev": 2.64}], "states_in_hse06": [{"charge": "0", "unpaired_electrons": 1, "carriers": "on or beside the defect", "lowest_of_the_charges_tried_at_fermi_levels": "below 0.58 eV", "formation_energy_in_r2scan_ev": 3.84, "bonds_of_the_added_Sr": "O at 2.37, O at 2.42, O at 2.47, O at 2.53, O at 2.67, O at 2.73, O at 2.87 Å", "atoms_with_most_spin": [{"atom": "O53", "spin": 0.69, "from_the_added_atom_angstrom": 2.7, "bonds": "La at 2.46, La at 2.52, La at 2.55, Sr at 2.67 Å"}, {"atom": "O47", "spin": 0.28, "from_the_added_atom_angstrom": 4.7, "bonds": "La at 2.32, La at 2.35, La at 2.46, La at 2.60 Å"}], "other_minima": [{"uncorrected_energy_over_this_in_hse06_ev": -0.11, "unpaired_electrons": 1, "carriers": "some trapped elsewhere in the film"}], "unpaired_electrons_tried_in_either_method": [1], "starts": {"HSE06": 3, "r²SCAN": 9}, "largest_force_ev_per_angstrom": 0.041, "relaxed_positions_of_atoms_that_moved_over_0.15_angstrom": {"La31": [2.25, 8.07, 7.15], "O47": [3.74, 9.63, 8.1], "O48": [9.94, 10.68, 5.11], "O51": [4.93, 6.06, 10.02], "O53": [4.13, 9.02, 5.86], "O77": [3.24, 2.05, 2.81], "O83": [6.01, 8.68, 3.39], "O86": [1.85, 6.29, 12.55], "O95": [6.48, 7.57, 7.94], "O97": [11.54, 8.63, 2.72]}}, {"charge": "−1", "unpaired_electrons": 0, "lowest_of_the_charges_tried_at_fermi_levels": "above 0.58 eV", "formation_energy_in_r2scan_ev": 3.78, "correction_included_in_hse06_ev": 0.13, "bonds_of_the_added_Sr": "O at 2.37, O at 2.41, O at 2.48, O at 2.51, O at 2.62, O at 2.76, O at 2.86 Å", "unpaired_electrons_tried_in_either_method": [0], "starts": {"HSE06": 1, "r²SCAN": 8}, "largest_force_ev_per_angstrom": 0.031, "relaxed_positions_of_atoms_that_moved_over_0.15_angstrom": {"O77": [3.23, 2.07, 2.84]}}]}